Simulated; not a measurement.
{"material": "GaSe on Sb₂Te₂Se", "family": "stacked monolayers of unlike semiconductors", "design": {"first": "Sb2Te2Se", "second": "GaSe"}, "what": "The band offsets of one monolayer on another. The barrier for an electron is the second sheet's conduction edge less the first's, and for a hole the first's valence edge less the second's. Where a sheet's two faces are of different elements, the one named last faces the other sheet. A polar sheet's free structure may be given either way up. No sheet's stability was tested. Structures are Cartesian, in Å.", "method": "Each free sheet is relaxed in r²SCAN+rVV10 within its structure type, after a rough relaxation in PBEsol. Its band edges against the vacuum are HSE06's, with r²SCAN's shift by spin–orbit coupling. A slightly strained common cell, relaxed in r²SCAN+rVV10, adds the dipole that joining makes. It stands for a twisted or incommensurate stack, on which the spacing and binding depend. The sheets' mixing of states and screening of each other are left out, as are excitons, and an alloy is one ordered cell. All is in VASP, without spin polarisation.", "check_against_measurements": {"summary": "No barrier for electrons was scored against a measurement in this family. Five between dichalcogenides of Mo, W or Pt were missed by 0.07 eV on average (Baranowski 2017, Li 2021, Catanzaro 2023, Zhao 2024, Zhang 2025). The one that was found for another sheet, from MoS₂ into BN, is converted from two measurements for holes that disagree (Xing 2020, Huberich 2026), and the calculation is 1.3 eV under their mean. The barrier for holes failed its check, mostly through doubtful measurements that it missed by up to 2.8 eV, as from WSe₂ into SnS₂ (Zribi 2019). It was 0.4 to 0.5 eV too small into BN from three dichalcogenides (Ulstrup 2019, Sushko 2020, Magorrian 2022), and 0.4 too large from MoSe₂ into PbI₂ (Xiao 2020). From WS₂ into GaS it is 0.97 eV, against 0.58 for stoichiometric GaS and 0.92 for a sulphur-poor film (Lu 2021). The least change below is a guess from those misses. No binding energy was checked.", "properties": {"barrier for electrons": {"bar": "unchecked", "least_change_taken_as_resolved": "0.6 eV"}}, "failed": {"barrier for holes": "an error in a change of 1.12 eV, against a bar of 0.35 and 1.07 for predicting no change, mostly through three doubtful measurements among nine"}}, "first": {"name": "Sb2Te2Se", "formula": "Sb2Te2Se", "structure_type": "five planes, like Bi₂Te₃", "edges_against_the_facing_vacuum_eV": {"r2SCAN": {"valence": -5.104, "conduction": -4.239}, "HSE06": {"valence": -5.261, "conduction": -4.224}, "HSE06_with_spin_orbit_shift": {"valence": -5.204, "conduction": -4.442}}, "edges_in_this_cell's_zone": ["0.13 Å⁻¹ from Γ", "Γ"], "gap_eV": 0.762, "least_direct_gap_eV": 0.949, "vacuum_rise_from_far_to_facing_side_eV": 0.0, "before_relaxing": {"symbols": ["Te", "Sb", "Se", "Sb", "Te"], "cell": [[4.245, 0.0, 0.0], [-2.1225, 3.676278, 0.0], [0.0, 0.0, 18.845763]], "positions": [[0.0, 0.0, 7.0], [0.0, 2.450852, 8.415], [2.1225, 1.225426, 9.422881], [0.0, 0.0, 10.430763], [0.0, 2.450852, 11.845763]]}, "relaxed": {"symbols": ["Te", "Sb", "Se", "Sb", "Te"], "cell": [[4.186684, 0.0, 0.0], [-2.093342, 3.625775, 0.0], [0.0, 0.0, 21.052656]], "positions": [[0.0, 0.0, 7.0], [0.0, 2.417183, 8.733736], [2.093342, 1.208592, 10.526328], [-0.0, 0.0, 12.31892], [0.0, 2.417183, 14.052656]]}}, "second": {"name": "GaSe", "formula": "GaSe", "structure_type": "like GaSe, with pairs of bonded cations", "edges_against_the_facing_vacuum_eV": {"r2SCAN": {"valence": -6.069, "conduction": -3.491}, "HSE06": {"valence": -6.356, "conduction": -3.353}, "HSE06_with_spin_orbit_shift": {"valence": -6.333, "conduction": -3.35}}, "edges_in_this_cell's_zone": ["0.28 Å⁻¹ from Γ", "Γ"], "gap_eV": 2.983, "least_direct_gap_eV": 3.05, "vacuum_rise_from_far_to_facing_side_eV": 0.0, "before_relaxing": {"symbols": ["Se", "Ga", "Ga", "Se"], "cell": [[3.7268, 0.0, 0.0], [-1.8634, 3.227503, 0.0], [0.0, 0.0, 18.655148]], "positions": [[0.0, 2.151669, 7.0], [0.0, 0.0, 8.107574], [0.0, 0.0, 10.547574], [0.0, 2.151669, 11.655148]]}, "relaxed": {"symbols": ["Se", "Ga", "Ga", "Se"], "cell": [[3.751026, 0.0, 0.0], [-1.875513, 3.248484, 0.0], [0.0, 0.0, 18.760122]], "positions": [[-0.0, 2.165656, 7.0], [-0.0, 0.0, 8.164081], [-0.0, 0.0, 10.596041], [-0.0, 2.165656, 11.760122]]}}, "alignment": "type I, with both carriers lowest in Sb₂Te₂Se", "barriers_from_first_into_second_eV": {"electron": 1.06, "hole": 1.162}, "stack": {"principal_strains": [[0.0174, 0.0174], [-0.0166, -0.0166]], "spacing_A": 3.647, "rigid_binding_meV_per_A2": 13.37, "rise_of_second_sheet_by_the_dipole_eV": -0.033, "before_relaxing": {"symbols": ["Te", "Sb", "Se", "Sb", "Te", "Te", "Sb", "Se", "Sb", "Te", "Te", "Sb", "Se", "Sb", "Te", "Se", "Ga", "Ga", "Se", "Se", "Ga", "Ga", "Se", "Se", "Ga", "Ga", "Se", "Se", "Ga", "Ga", "Se"], "cell": [[7.377864, 0.0, 0.0], [-3.688932, 6.389418, 0.0], [0.0, 0.0, 29.241778]], "positions": [[-0.0, 4.259612, 7.0], [2.459288, 4.259612, 8.733736], [1.229644, 2.129806, 10.526328], [-0.0, 4.259612, 12.31892], [2.459288, 4.259612, 14.052656], [0.0, 0.0, 7.0], [2.459288, 0.0, 8.733736], [-2.459288, 4.259612, 10.526328], [0.0, 0.0, 12.31892], [2.459288, 0.0, 14.052656], [3.688932, 2.129806, 7.0], [-1.229644, 2.129806, 8.733736], [4.918577, 0.0, 10.526328], [3.688932, 2.129806, 12.31892], [-1.229644, 2.129806, 14.052656], [0.31, 2.299806, 22.241778], [-1.534466, 3.364709, 21.077697], [-1.534466, 3.364709, 18.645737], [0.31, 2.299806, 17.481656], [3.998932, 2.299806, 22.241778], [2.154466, 3.364709, 21.077697], [2.154466, 3.364709, 18.645737], [3.998932, 2.299806, 17.481656], [-1.534466, 5.494515, 22.241778], [0.31, 0.17, 21.077697], [0.31, 0.17, 18.645737], [-1.534466, 5.494515, 17.481656], [2.154466, 5.494515, 22.241778], [3.998932, 0.17, 21.077697], [3.998932, 0.17, 18.645737], [2.154466, 5.494515, 17.481656]]}, "relaxed": {"symbols": ["Te", "Sb", "Se", "Sb", "Te", "Te", "Sb", "Se", "Sb", "Te", "Te", "Sb", "Se", "Sb", "Te", "Se", "Ga", "Ga", "Se", "Se", "Ga", "Ga", "Se", "Se", "Ga", "Ga", "Se", "Se", "Ga", "Ga", "Se"], "cell": [[7.377864, 0.0, 0.0], [-3.688932, 6.389418, 0.0], [0.0, 0.0, 29.439503]], "positions": [[-0.000616, 4.260379, 7.001828], [2.45925, 4.261261, 8.708751], [1.220931, 2.129175, 10.487857], [0.000971, 4.25793, 12.258447], [2.46399, 4.244846, 13.973066], [-0.000554, 0.00044, 7.002036], [2.458985, -0.001405, 8.709431], [-2.455899, 4.269583, 10.484163], [-0.001212, 0.002566, 12.255025], [2.465589, 0.0177, 13.965623], [3.689068, 2.130563, 7.0], [-1.230646, 2.130833, 8.708049], [4.92329, -0.006967, 10.485332], [3.68776, 2.130562, 12.266202], [-1.241702, 2.129074, 13.97791], [0.311364, 2.299619, 22.438313], [-1.534214, 3.357956, 21.244363], [-1.53351, 3.353105, 18.812615], [0.318871, 2.301367, 17.614928], [3.997715, 2.299184, 22.439503], [2.155935, 3.363667, 21.243347], [2.159569, 3.366765, 18.81122], [3.996547, 2.299893, 17.605478], [-1.535273, 5.491328, 22.435347], [0.309875, 0.169238, 21.244998], [0.310738, 0.174681, 18.815669], [-1.537485, 5.484997, 17.632972], [2.153246, 5.49441, 22.436831], [3.997743, 0.169955, 21.244517], [3.997942, 0.176597, 18.814], [2.152119, 5.503907, 17.622839]]}}, "run_times": ["r²SCAN+rVV10 relaxation of a free sheet in VASP, on 8×8 k-points (5 atoms): 935 s on 16 vCPUs (AMD EPYC).", "r²SCAN and HSE06 bands of a free sheet in VASP, on 12×12 k-points, 2 runs (4 to 5 atoms): 232 to 254 s each on 16 vCPUs (AMD EPYC).", "r²SCAN bands of a free sheet with spin–orbit coupling in VASP, on 24×24 k-points, 2 runs (4 to 5 atoms): 278 to 372 s each on 16 vCPUs (AMD EPYC).", "r²SCAN+rVV10 relaxation of a free sheet in VASP, on 9×9 k-points (4 atoms): 320 s on 16 vCPUs (AMD EPYC).", "r²SCAN+rVV10 search for the stack's spacing in VASP, on 3×3 k-points (31 atoms): 1,117 s on 16 vCPUs (Intel Xeon).", "r²SCAN+rVV10 relaxation of the stack in VASP, on 3×3 k-points (31 atoms): 1,002 s on 16 vCPUs (Intel Xeon).", "r²SCAN+rVV10 energy and dipole of the stack in VASP, on 3×3 k-points (31 atoms): 242 s on 16 vCPUs (AMD EPYC).", "r²SCAN+rVV10 energy and dipole of the stack's lower sheet in VASP, on 3×3 k-points (15 atoms): 260 s on 16 vCPUs (AMD EPYC).", "r²SCAN+rVV10 energy and dipole of the stack's upper sheet in VASP, on 3×3 k-points (16 atoms): 324 s on 16 vCPUs (AMD EPYC)."]}